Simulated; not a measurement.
{"formula": "Y2SnTe4", "space_group": "C2/m", "property": "band gap", "method": {"name": "HSE06, without phonons or spin–orbit coupling, but for the values that name the coupling", "program": "dft"}, "notes": ["HSE06's band edges were sought on its k-mesh, at points where the ground state's bands lie at or near their edges, and where its own levels pointed to a narrower gap. So a place that symmetry doesn't fix is usually taken from those bands, and is only rough.", "The change that spin–orbit coupling makes to the gap is from HSE06 made self-consistent with it.", "In our tests on 16 gaps under 4 eV, HSE06 with the coupling was 0.2 eV narrower than measured on average, and it can be 1 eV narrower in an ionic crystal.", "Coordinates of k are in the reciprocal axes of the conventional cell."], "structure": {"cell": {"a": 16.38, "b": 4.383, "c": 7.599, "beta": 115.83}, "sites": [["Y", "4i", 0.2619, 0, 0.2768], ["Sn", "2a", 0, 0, 0], ["Te", "4i", 0.1236, 0, 0.4558], ["Te", "4i", 0.3628, 0, 0.0177]], "relaxed_in": "r²SCAN+rVV10", "starting_structure": "a calculated one from the Alexandria database"}, "values": {"band_gap_eV": 0.87, "gap_type": "indirect", "valence_top_at": "zone-boundary point k = (1, 0, 0)", "conduction_bottom_at": "zone-boundary point k = (0.5, 0.5, −0.5)", "least_direct_gap_eV": 1.41, "least_direct_gap_at": "near k = (0.86, 0, −0.32)", "band_gap_with_spin_orbit_eV": 0.77, "least_direct_gap_with_spin_orbit_eV": 1.32}, "ground_state": {"method": "r²SCAN+rVV10", "program": "dft", "energy_above_hull_meV_per_atom": 55, "band_gap_eV": 0.62, "band_gap_with_spin_orbit_eV": 0.54, "magnetic_order": "none"}, "notes_on_the_results": {"on_the_method": {"known_error": "In our tests on 27 semiconductors to which it gave under 1 eV, HSE06 missed the measured gap by 0.2 eV on average."}}, "run_times": {"this_property": ["HSE06 single point with band energies, 2 runs (7 atoms): 15 s (16 k-points, bands at 1 k-point) and 37 s (72 k-points, bands at 4 k-points) on 16 vCPUs (AMD EPYC).", "HSE06+SOC single point with band energies (7 atoms, 16 k-points, bands at 1 k-point): 75 s on 16 vCPUs (AMD EPYC).", "Together these used 34 vCPU-minutes."]}}